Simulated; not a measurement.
{"formula": "HfP2O6F2", "space_group": "P-3m1", "property": "infrared spectrum", "method": {"name": "r²SCAN+rVV10, from the harmonic vibrations at Γ and the Born charges, with the response to a field in r²SCAN", "program": "dft", "known_error": "In our tests of r²SCAN on 200 measured infrared and Raman lines of 41 crystals, half of the frequencies were within 1.6% and nine in ten within 7%, soft ones worst, but no intensity was compared with a measurement."}, "notes": ["By symmetry, the optical modes are 4A1g + 5Eg, seen in Raman spectra alone; 4A2u + 5Eu, seen in infrared spectra alone; and A1u + A2g, seen in neither.", "Only a few kinds of bond are examined in naming a mode's motion, so it may also stretch others.", "The lines are at their harmonic, transverse frequencies. Stability away from Γ wasn't calculated. Intensities are areas, averaged over directions and for a mole of the formula as it's written. A relative one has the largest as 100, and is null where symmetry forbids the line. Brackets give the direction of the field that is absorbed. Only the main shares of the kinetic energy are given.", "The values leave out spin–orbit coupling.", "The remaining notes are on the crystal's structure and ground state.", "The gap in r²SCAN+rVV10 is typically 20 to 30% too narrow, by our tests."], "caution": "Some of these results are doubtful; see the notes after them.", "structure": {"cell": {"a": 5.431, "c": 5.721}, "sites": [["Hf", "1a", 0, 0, 0], ["P", "2d", "1/3", "2/3", 0.275], ["O", "6i", 0.1788, 0.8212, 0.2051], ["F", "2d", "1/3", "2/3", 0.5456]], "relaxed_in": "r²SCAN+rVV10", "starting_structure": "a calculated one from the Open Quantum Materials Database"}, "values": {"infrared_active_lines": 9, "strongest_line_cm-1": 1114, "its_intensity_km_per_mol": 6801, "total_intensity_km_per_mol": 9982, "highest_polar_longitudinal_frequency_cm-1": 1298, "lines": [{"frequency_cm-1": 8, "symmetry": "Eg", "relative_intensity": null, "raman_active": true, "kinetic_energy": "O 79%", "motion": "turns PO₃F groups"}, {"frequency_cm-1": 64, "symmetry": "A2g", "relative_intensity": null, "raman_active": false, "kinetic_energy": "O 100%", "motion": "turns PO₃F groups"}, {"frequency_cm-1": 170, "symmetry": "A1u", "relative_intensity": null, "raman_active": false, "kinetic_energy": "O 100%", "motion": "turns PO₃F groups"}, {"frequency_cm-1": 171, "symmetry": "Eu (⊥ c)", "relative_intensity": 0, "raman_active": false, "kinetic_energy": "O 52%, F 47%", "motion": "turns PO₃F groups"}, {"frequency_cm-1": 207, "symmetry": "Eg", "relative_intensity": null, "raman_active": true, "kinetic_energy": "F 68%, O 17%", "motion": "shifts PO₃F groups"}, {"frequency_cm-1": 210, "symmetry": "Eu (⊥ c)", "relative_intensity": 14, "raman_active": false, "kinetic_energy": "Hf 48%, O 28%, F 19%"}, {"frequency_cm-1": 254, "symmetry": "A1g", "relative_intensity": null, "raman_active": true, "kinetic_energy": "O 37%, P 37%, F 25%", "motion": "shifts PO₃F groups"}, {"frequency_cm-1": 260, "symmetry": "A2u (∥ c)", "relative_intensity": 3, "raman_active": false, "kinetic_energy": "Hf 52%, O 23%"}, {"frequency_cm-1": 369, "symmetry": "Eu (⊥ c)", "relative_intensity": 3, "raman_active": false, "kinetic_energy": "O 84%, F 16%", "motion": "bends PO₃F groups"}, {"frequency_cm-1": 403, "symmetry": "Eg", "relative_intensity": null, "raman_active": true, "kinetic_energy": "O 91%", "motion": "bends PO₃F groups"}, {"frequency_cm-1": 475, "symmetry": "A2u (∥ c)", "relative_intensity": 5, "raman_active": false, "kinetic_energy": "O 56%, P 25%, F 18%", "motion": "bends PO₃F groups"}, {"frequency_cm-1": 516, "symmetry": "A1g", "relative_intensity": null, "raman_active": true, "kinetic_energy": "O 66%, F 19%, P 15%", "motion": "bends PO₃F groups"}, {"frequency_cm-1": 580, "symmetry": "Eu (⊥ c)", "relative_intensity": 0, "raman_active": false, "kinetic_energy": "O 51%, P 37%", "motion": "bends PO₃F groups"}, {"frequency_cm-1": 583, "symmetry": "Eg", "relative_intensity": null, "raman_active": true, "kinetic_energy": "O 51%, P 40%", "motion": "bends PO₃F groups"}, {"frequency_cm-1": 896, "symmetry": "A2u (∥ c)", "relative_intensity": 9, "raman_active": false, "kinetic_energy": "F 58%, P 39%", "motion": "stretches P–F"}, {"frequency_cm-1": 897, "symmetry": "A1g", "relative_intensity": null, "raman_active": true, "kinetic_energy": "F 56%, P 38%", "motion": "stretches P–F"}, {"frequency_cm-1": 1093, "symmetry": "A2u (∥ c)", "relative_intensity": 12, "raman_active": false, "kinetic_energy": "O 93%", "motion": "stretches P–O symmetrically"}, {"frequency_cm-1": 1114, "symmetry": "Eu (⊥ c)", "relative_intensity": 100, "raman_active": false, "kinetic_energy": "O 60%, P 40%", "motion": "stretches P–O antisymmetrically"}, {"frequency_cm-1": 1122, "symmetry": "Eg", "relative_intensity": null, "raman_active": true, "kinetic_energy": "O 62%, P 38%", "motion": "stretches P–O antisymmetrically"}, {"frequency_cm-1": 1165, "symmetry": "A1g", "relative_intensity": null, "raman_active": true, "kinetic_energy": "O 90%", "motion": "stretches P–O symmetrically"}]}, "ground_state": {"method": "r²SCAN+rVV10", "program": "dft", "energy_above_hull_meV_per_atom": 0, "magnetic_order": "none"}, "notes_on_the_results": {"notes": ["The Born charges, as means over directions and each element's atoms, are 5.45 for Hf, 4.09 for P, −1.95 for O and −0.97 for F. A line's dipole needn't follow from the mean Born charges, since their principal values run from −3.74 to −0.98 for O and from −1.57 to −0.67 for F.", "The lowest vibration at Γ, at 8 cm⁻¹, is too near zero to tell whether the crystal would distort."]}, "run_times": {"this_property": ["r²SCAN+rVV10 finite-difference Γ-point phonons with their ground state (11 atoms, 72 k-points): 35 s on 16 vCPUs (Intel Xeon).", "r²SCAN DFPT permittivity and Born charges with their ground state (11 atoms, 72 k-points, further k-points of its own for the field's response): 7 s on 16 vCPUs (AMD EPYC).", "Together these used 11 vCPU-minutes."]}}